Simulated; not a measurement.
{"material": "amorphous SiO₂/largely crystalline HfO₂ with an oxide layer of 75% Tm and 25% C", "family": "dipole layers between amorphous silica and largely crystalline hafnia", "design": {"dopant": "Tm", "codopant": "C", "share": 25}, "added_cations_1e14_per_cm2": {"C": 1.81, "Tm": 5.44}, "method": "Learned potentials made this structure. NEP89 quenched the two films, and PET-MAD relaxed them, and then, with every mass set to 25 u, melted the middle of the stack at 5000 K, held it at 3200 K for 4.5 ps, cooled it to 1400 K in 9 ps and then to 100 K, and relaxed it. r²SCAN in our DFT code at 500 eV (PAW, Γ point, dipole correction) then relaxed it for up to 12 steps, towards 0.12 eV/Å. Atoms tagged 0 stayed where the potentials put them, and those tagged 2 moved as one body. The undoped stacks' and crystalline oxides' values were calculated beforehand in our DFT code, with the same PAW files. A threshold shift is the vacuum step of a blank, which is the same stack with a layer of HfO₂, less this stack's. The learned potential is poor for open 4f shells, so it melted Lu in place of Tm, and only the DFT relaxation tells the two apart. There Tm is trivalent, with its 4f electrons held in the core, so their levels are left out of the gap. In trials with C alone, no chain of bonds joined the silica to the hafnia in 12 of 16 cells. The shift of such a cell is that of two separate faces with the oxide between them, and not of a bonded gate stack. About half of the carbon was free CO₂.", "check_against_measurements": "This method missed its check: for six elements, differences between mean shifts were 0.32 V off, where 0.25 was allowed and predicting no change gives 0.44. That supports a large change's direction, and not its size. The other quantities are unchecked. No measured shift was compared for C. No measured shift was compared for Tm.", "limits": "There is no silicon channel, gate metal or fixed charge, and the layer was put at the interface by hand. The potentials have no explicit long-range electrostatics. PET-MAD's energies favour large dipoles more than r²SCAN's do, so it probably exaggerates differences between layers. The slab's free faces can set its gap. The melt's height is fixed by an assumed volume for each oxide, which the added thickness mostly repeats.", "note": "This is one small glass. Its step scatters from glass to glass by 0.6 to 1.2 V, depending on the layer, so only the mean of many is a prediction. A state's shares are as our DFT code divides it among the atoms, and another division would give other shares.", "caution": "Some of these results are doubtful; see the notes after them.", "zero_of_the_shifts": "The blank only adds HfO₂ to HfO₂, which should shift nothing, yet its vacuum step lies 0.26 ± 0.05 V from that of the stack with no layer, for an unknown cause. So the zero of these shifts is unsure by about that much, and those from the blank were mostly more negative than the measured ones.", "threshold_shift_of_all_cells_V": {"mean": -0.318, "standard_error": 0.092, "cells": 124, "mean_from_the_stack_with_no_layer": -0.047}, "r2SCAN": {"vacuum_step_hafnia_less_silica_eV": -0.754, "slab_gap_eV": 4.289, "highest_filled_state_shares": {"O": 0.95, "Si": 0.0, "Hf": 0.05, "Tm": 0.0, "C": 0.0}, "lowest_empty_state_shares": {"O": 0.38, "Si": 0.0, "Hf": 0.51, "Tm": 0.04, "C": 0.07}, "threshold_shift_V": -1.19, "largest_force_left_eV_per_angstrom": 0.114, "dopants": {"C": {"effective_coordination_number": 2.47, "oxygen_bond_angstrom": 1.221, "share_of_its_oxygens_on_Si": 0.0, "share_of_its_oxygens_on_Hf": 0.4}, "Tm": {"effective_coordination_number": 5.35, "oxygen_bond_angstrom": 2.197, "share_of_its_oxygens_on_Si": 0.2, "share_of_its_oxygens_on_Hf": 0.72}}, "Si_O_Si_bridges": 46, "oxygens_on_one_Si": 4, "O_O_bonds": 0}, "structure_from_the_learned_potentials": {"cell_angstrom": [10.5, 10.5, 30.0], "elements": "O O O O O Si Si O Si Si Si Si O O O O O O Si O O O Si O Si Si O Si Si O O O O O O Si O O O O Si O O O O Si Si Si O O O Si Si Si O O O O O O O Si O O O Si O O Si Si O O Hf Hf O Hf Hf O Hf O O O O O Hf O O O O Hf O O Hf Hf Hf Hf Hf O Hf O O Hf Hf O O O O O O O O Hf O O Hf O Hf O O O O O Hf O O Hf O O O O O Hf O O O O Hf O Hf O O O Hf O O O Tm O O O O C O Tm O O O Tm O Tm C Tm Tm O O", "tags": "111000101010110100111100010011000101110011101011010100111101110001110000212121122211121111122121111122212111222222222221211111122122211121121222111111111111111111111", "positions_angstrom": [[7.369, 0.567, 10.195], [1.293, 7.786, 10.087], [9.557, 8.344, 12.941], [3.056, 2.138, 5.584], [9.836, 2.84, 7.877], [6.588, 8.017, 8.834], [9.107, 6.805, 12.59], [6.633, 6.939, 7.63], [2.793, 8.257, 9.661], [5.746, 5.693, 7.142], [5.69, 3.3, 11.497], [9.728, 3.36, 6.323], [9.423, 9.509, 10.621], [2.635, 0.56, 11.35], [7.892, 8.933, 8.679], [0.549, 1.614, 10.05], [4.562, 0.267, 6.752], [6.863, 2.815, 7.817], [6.197, 6.244, 11.503], [1.374, 2.576, 12.479], [6.496, 2.137, 12.277], [6.272, 7.212, 10.206], [1.737, 2.535, 6.418], [1.404, 1.349, 7.494], [3.181, 6.99, 6.997], [0.869, 6.23, 10.323], [0.522, 5.616, 8.826], [4.098, 9.515, 7.618], [9.397, 9.788, 12.206], [3.319, 9.809, 13.521], [2.936, 9.624, 8.77], [5.341, 8.984, 8.507], [10.031, 4.957, 6.448], [9.495, 1.768, 16.301], [1.696, 6.51, 6.596], [1.179, 1.252, 11.522], [3.543, 8.591, 11.066], [9.3, 5.942, 13.948], [3.284, 7.019, 8.632], [5.412, 4.876, 8.503], [3.706, 9.955, 11.972], [0.16, 0.305, 12.43], [6.547, 4.663, 11.31], [1.871, 3.975, 7.186], [4.184, 3.683, 11.98], [6.883, 3.196, 6.222], [9.205, 4.58, 14.823], [1.595, 3.442, 13.84], [3.531, 8.483, 6.496], [2.203, 2.566, 15.093], [0.426, 2.668, 5.462], [3.37, 5.098, 12.114], [5.512, 3.273, 8.617], [0.095, 1.511, 8.45], [10.068, 6.228, 11.359], [7.486, 6.794, 12.348], [2.196, 5.485, 11.023], [2.239, 4.614, 17.11], [6.562, 4.777, 6.093], [5.291, 10.385, 11.784], [7.943, 10.435, 12.618], [8.52, 10.17, 9.46], [9.449, 0.382, 8.352], [4.343, 6.039, 6.417], [8.344, 2.953, 5.615], [6.739, 0.613, 11.719], [5.462, 2.638, 10.057], [4.634, 6.192, 12.114], [0.892, 5.282, 7.288], [4.426, 1.811, 6.375], [4.299, 2.592, 7.798], [5.72, 2.302, 5.527], [7.486, 1.834, 24.108], [0.475, 2.996, 20.336], [2.233, 0.691, 24.527], [0.461, 8.214, 20.4], [3.985, 1.841, 24.107], [6.085, 9.619, 20.914], [7.396, 0.425, 19.941], [2.23, 5.944, 24.535], [0.482, 3.094, 22.529], [9.233, 8.384, 24.476], [3.905, 4.139, 19.019], [9.067, 9.497, 20.901], [4.123, 2.735, 20.415], [5.737, 0.69, 24.53], [6.707, 1.137, 17.982], [4.372, 1.237, 16.045], [2.285, 1.737, 20.692], [7.591, 3.396, 20.451], [3.809, 1.624, 18.599], [0.48, 5.62, 22.72], [3.98, 7.094, 24.105], [0.693, 8.672, 17.134], [9.233, 9.752, 22.998], [5.024, 0.07, 17.533], [7.493, 7.978, 20.402], [6.026, 1.863, 20.437], [9.311, 5.99, 18.218], [9.515, 7.529, 16.804], [9.23, 5.942, 24.538], [0.482, 1.837, 24.108], [5.734, 9.755, 23.002], [4.008, 9.627, 19.099], [5.732, 5.946, 24.534], [2.057, 4.289, 20.778], [5.763, 4.342, 20.82], [2.12, 9.543, 20.835], [7.485, 0.369, 22.71], [5.732, 3.133, 24.482], [9.233, 3.129, 24.49], [2.232, 9.758, 22.999], [2.229, 8.386, 24.471], [0.482, 8.346, 22.518], [7.483, 7.091, 24.107], [0.482, 0.372, 22.712], [9.232, 4.501, 23.015], [7.492, 3.092, 22.529], [5.729, 8.387, 24.477], [0.878, 7.053, 18.382], [3.983, 8.346, 22.519], [0.16, 3.85, 14.499], [2.252, 5.494, 19.05], [3.849, 6.738, 18.705], [0.458, 9.604, 18.836], [2.219, 0.355, 19.184], [2.136, 7.011, 20.584], [7.487, 8.341, 22.52], [3.982, 5.619, 22.722], [0.245, 4.478, 18.832], [3.986, 0.372, 22.714], [5.732, 4.507, 23.012], [2.234, 3.132, 24.482], [4.144, 6.757, 15.188], [9.331, 4.238, 20.98], [5.626, 9.066, 16.493], [0.481, 7.093, 24.104], [7.394, 6.755, 18.252], [3.937, 8.05, 20.321], [9.231, 0.686, 24.528], [8.86, 1.819, 20.106], [7.484, 5.618, 22.721], [2.23, 4.505, 23.011], [3.984, 3.094, 22.525], [1.972, 7.481, 15.52], [2.496, 4.786, 13.491], [0.583, 3.335, 16.934], [0.355, 0.053, 15.743], [8.804, 10.164, 16.395], [5.727, 7.046, 20.452], [7.498, 9.255, 18.825], [3.073, 7.116, 15.352], [9.313, 6.97, 20.087], [7.542, 8.479, 16.914], [5.65, 4.137, 16.953], [9.423, 4.765, 16.476], [7.809, 4.233, 18.628], [7.406, 3.027, 16.813], [0.945, 1.938, 18.545], [3.838, 3.182, 16.984], [9.694, 0.518, 16.138], [2.652, 0.402, 15.16], [5.656, 5.494, 18.797], [7.909, 3.682, 14.786], [2.423, 9.866, 17.04]]}, "structure_after_r2SCAN": {"cell_angstrom": [10.5, 10.5, 30.0], "elements": "O O O O O Si Si O Si Si Si Si O O O O O O Si O O O Si O Si Si O Si Si O O O O O O Si O O O O Si O O O O Si Si Si O O O Si Si Si O O O O O O O Si O O O Si O O Si Si O O Hf Hf O Hf Hf O Hf O O O O O Hf O O O O Hf O O Hf Hf Hf Hf Hf O Hf O O Hf Hf O O O O O O O O Hf O O Hf O Hf O O O O O Hf O O Hf O O O O O Hf O O O O Hf O Hf O O O Hf O O O Tm O O O O C O Tm O O O Tm O Tm C Tm Tm O O", "tags": "111000101010110100111100010011000101110011101011010100111101110001110000212121122211121111122121111122212111222222222221211111122122211121121222111111111111111111111", "positions_angstrom": [[7.422, 0.608, 10.179], [1.31, 7.819, 10.068], [9.67, 8.41, 12.894], [3.056, 2.138, 5.584], [9.836, 2.84, 7.877], [6.588, 8.017, 8.834], [9.227, 6.876, 12.544], [6.633, 6.939, 7.63], [2.813, 8.257, 9.647], [5.746, 5.693, 7.142], [5.781, 3.333, 11.477], [9.728, 3.36, 6.323], [9.47, 9.542, 10.601], [2.71, 0.511, 11.276], [7.892, 8.933, 8.679], [0.597, 1.626, 10.019], [4.562, 0.267, 6.752], [6.863, 2.815, 7.817], [6.316, 6.266, 11.504], [1.594, 2.608, 12.334], [6.542, 2.155, 12.275], [6.344, 7.222, 10.206], [1.737, 2.535, 6.418], [1.404, 1.349, 7.494], [3.181, 6.99, 6.997], [0.928, 6.252, 10.293], [0.522, 5.616, 8.826], [4.098, 9.515, 7.618], [9.474, 9.854, 12.182], [3.457, 9.737, 13.426], [2.936, 9.624, 8.77], [5.341, 8.984, 8.507], [10.031, 4.957, 6.448], [9.933, 1.799, 16.127], [1.696, 6.51, 6.596], [1.284, 1.259, 11.459], [3.636, 8.551, 11.005], [9.493, 6.053, 13.897], [3.284, 7.019, 8.632], [5.412, 4.876, 8.503], [3.805, 9.923, 11.887], [0.236, 0.377, 12.392], [6.656, 4.685, 11.294], [1.871, 3.975, 7.186], [4.277, 3.752, 11.917], [6.883, 3.196, 6.222], [9.467, 4.639, 14.669], [1.801, 3.499, 13.676], [3.531, 8.483, 6.496], [2.439, 2.663, 14.924], [0.426, 2.668, 5.462], [3.488, 5.182, 12.029], [5.512, 3.273, 8.617], [0.095, 1.511, 8.45], [10.14, 6.249, 11.318], [7.6, 6.837, 12.334], [2.301, 5.546, 10.94], [2.681, 4.717, 16.849], [6.562, 4.777, 6.093], [5.374, 10.384, 11.705], [8.011, 10.472, 12.594], [8.534, 10.166, 9.454], [9.449, 0.382, 8.352], [4.343, 6.039, 6.417], [8.344, 2.953, 5.615], [6.804, 0.64, 11.704], [5.52, 2.644, 10.054], [4.756, 6.247, 12.09], [0.892, 5.282, 7.288], [4.426, 1.811, 6.375], [4.299, 2.592, 7.798], [5.72, 2.302, 5.527], [8.036, 1.936, 23.83], [0.99, 3.106, 20.082], [2.784, 0.792, 24.25], [0.963, 8.31, 20.154], [4.536, 1.943, 23.83], [6.681, 9.749, 20.604], [7.896, 0.549, 19.57], [2.781, 6.046, 24.258], [1.033, 3.196, 22.251], [9.784, 8.486, 24.199], [4.405, 4.251, 18.741], [9.649, 9.58, 20.631], [4.642, 2.849, 20.134], [6.288, 0.792, 24.253], [7.12, 1.175, 17.653], [4.742, 1.353, 15.713], [2.827, 1.824, 20.459], [8.107, 3.503, 20.198], [4.306, 1.731, 18.324], [1.031, 5.721, 22.443], [4.531, 7.196, 23.828], [1.282, 8.706, 16.914], [9.784, 9.854, 22.721], [5.4, 0.144, 17.181], [8.02, 8.115, 20.099], [6.543, 1.991, 20.112], [9.805, 6.124, 17.984], [10.041, 7.713, 16.573], [9.781, 6.044, 24.261], [1.033, 1.939, 23.831], [6.285, 9.857, 22.725], [4.527, 9.734, 18.846], [6.283, 6.048, 24.257], [2.585, 4.377, 20.504], [6.281, 4.456, 20.548], [2.666, 9.623, 20.58], [8.036, 0.471, 22.433], [6.283, 3.234, 24.205], [9.784, 3.231, 24.213], [2.783, 9.86, 22.721], [2.78, 8.487, 24.194], [1.033, 8.447, 22.241], [8.034, 7.193, 23.83], [1.033, 0.474, 22.435], [9.783, 4.603, 22.738], [8.043, 3.194, 22.252], [6.28, 8.488, 24.2], [1.352, 7.108, 18.161], [4.534, 8.448, 22.242], [0.361, 3.884, 14.27], [2.751, 5.588, 18.795], [4.329, 6.85, 18.419], [1.03, 9.674, 18.589], [2.74, 0.46, 18.966], [2.653, 7.095, 20.33], [8.038, 8.443, 22.243], [4.532, 5.72, 22.445], [0.719, 4.576, 18.581], [4.537, 0.474, 22.437], [6.284, 4.608, 22.735], [2.785, 3.233, 24.205], [4.664, 6.502, 15.155], [9.862, 4.321, 20.71], [6.055, 9.115, 16.228], [1.032, 7.195, 23.827], [7.903, 6.897, 17.981], [4.43, 8.144, 20.046], [9.782, 0.787, 24.251], [9.357, 1.93, 19.761], [8.035, 5.72, 22.444], [2.781, 4.606, 22.734], [4.535, 3.196, 22.248], [2.571, 7.456, 15.453], [2.631, 4.887, 13.393], [0.995, 3.418, 16.72], [0.696, 0.004, 15.676], [8.972, 10.366, 15.624], [6.243, 7.188, 20.154], [8.167, 9.38, 18.491], [3.634, 6.972, 15.33], [9.815, 7.058, 19.846], [8.023, 8.6, 16.57], [6.12, 4.229, 16.714], [9.771, 4.815, 16.289], [8.251, 4.37, 18.401], [7.844, 3.083, 16.628], [1.464, 2.043, 18.307], [4.298, 3.299, 16.717], [10.0, 0.562, 15.806], [2.949, 0.519, 14.978], [6.172, 5.604, 18.537], [8.186, 3.734, 14.595], [2.972, 9.972, 16.806]]}, "notes_on_the_results": {"known_limit": "Where our DFT code holds a lanthanide's 4f shell in the core, it uses pslibrary's PAW files with an added f projector. That projector was set by agreement with VASP, so a repeat in VASP isn't wholly independent. "}, "run_times": ["melt and quench of 2 cells with the learned potential PET-MAD, 64 runs (165 atoms): 2,733 to 6,020 s each on 4 vCPUs (AMD EPYC).", "r²SCAN relaxation in our DFT code, 126 runs (165 atoms): 150 to 1,183 s each on 16 vCPUs (AMD EPYC, Intel Xeon).", "HSE06 single point in our DFT code, 4 runs (165 atoms): 540 to 1,807 s each on 16 vCPUs (AMD EPYC, Intel Xeon)."]}